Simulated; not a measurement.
{"formula": "MnB2I8", "space_group": "C2/m", "property": "refractive index and optical absorption", "method": {"name": "r²SCAN+U+rVV10 by independent particles, moved to HSE06's gap, without excitons, local fields, phonons or spin–orbit coupling", "program": "dft", "known_error": "We have no test on magnets, and in our tests on 54 other crystals with direct gaps over 1.2 eV, it missed the refractive index measured below the gap by 3% on average."}, "notes": ["In a magnet one shift for all transitions is crude, and those within an ion's own shell, which colour many such crystals, are missing. Local fields would lower the index and the absorption most for light polarised perpendicular to its chains. If p, d or f levels of I form a band edge, spin–orbit coupling mixes them, which can brighten a weak or forbidden transition, though not one that parity forbids, and can shrink the spread between polarisations.", "The onsets share the error of HSE06's gap. We have no test on such magnets, and in our tests on 44 magnetic insulators of 3d metals HSE06 missed the measured gap by 0.7 eV on average.", "The remaining notes are on the crystal's structure and ground state.", "In our tests on five chlorides and bromides, the gap in r²SCAN with a U was up to 1.5 eV too narrow.", "r²SCAN+U+rVV10 can choose the wrong magnetic order, or give one to a crystal that really has none."], "structure": {"cell": {"a": 12.339, "b": 10.089, "c": 6.463, "beta": 96.71}, "sites": [["Mn", "2a", 0, 0, 0], ["B", "4i", 0.2018, 0, 0.6567], ["I", "4i", 0.1987, 0, 0.3072], ["I", "4i", 0.3766, 0, 0.7871], ["I", "8j", 0.1137, 0.1815, 0.7635]], "relaxed_in": "r²SCAN+U+rVV10 (U = 1.7 eV on Mn)", "starting_structure": "a guess, made by putting other elements into a known structure and scaling its cell"}, "values": {"refractive_index_at_long_wavelengths": 2.09, "electronic_permittivity": 4.38, "refractive_index_at_589_nm": 2.18, "refractive_index_at_589_nm_by_polarisation": {"along b": 2.11, "at 17° from a": 2.19, "at 23° from c": 2.23}, "birefringence_at_long_wavelengths": 0.094, "birefringence_at_589_nm": 0.119, "abbe_number": 18, "onset_of_direct_absorption_at_1_per_μm_eV": 3.49, "onset_above_band_gap_eV": 0.37, "onset_of_direct_absorption_at_10_per_μm_eV": 4.12, "direct_absorption_at_589_nm_per_μm": 0, "efficiency_of_an_ideal_solar_cell_0.5_μm_thick_by_direct_absorption_percent": 1.2}, "ground_state": {"method": "r²SCAN+U+rVV10", "program": "dft", "energy_above_hull_meV_per_atom": 52, "magnetic_order": "antiferromagnetic"}, "notes_on_the_results": {"notes": ["Every transition is moved up by 0.66 eV, which makes the least direct gap 3.16 eV, as in HSE06. The band gap in HSE06 is 3.12 eV, and without phonons nothing is absorbed between the two.", "The transition across r²SCAN+U+rVV10's least direct gap is forbidden or nearly so: its Kane energy 2|p|²/m is under 0.01 eV. The first transition at that point whose mean Kane energy is 1 eV or more lies 1.00 eV higher.", "Direct absorption that is under 1 per μm, but can still matter in a thick piece, begins at the least direct gap of 3.16 eV.", "Some polarisation reaches 1 per μm at 3.46 eV, and at 3.66 eV all of them do, a spread of 0.20 eV. The first polarisation lies at 44° from c and the last at 36° from a, 88° apart.", "Up to 10 eV, the mean ε₂, smoothed by 0.1 eV, has a peak of 6.8 at 7.4 eV.", "Sunlight (AM1.5G) offers 1.3 mA/cm² above the band gap of 3.12 eV, of which a film 500 nm thick on a mirror, with no reflection at its front, absorbs 0.5. With only the radiative loss of a perfect absorber with that gap, a film's efficiency would be 1.2%."]}, "run_times": {"this_property": ["HSE06 single point with band energies (22 atoms, 12 k-points, bands at 6 k-points, spin-polarised): 39 s on 32 vCPUs (AMD EPYC).", "r²SCAN+U+rVV10 single point with independent-particle optics (22 atoms, 48 k-points, 302 bands, k·p interpolation between the k-points, spin-polarised): 83 s on 16 vCPUs (AMD EPYC).", "r²SCAN+U+rVV10 single point with independent-particle optics (22 atoms, 48 k-points, 1 k-point for the optics, 56 empty bands, spin-polarised): 2.0 min on 16 vCPUs (Intel Xeon).", "Together these used 76 vCPU-minutes."]}}